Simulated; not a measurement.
{"material": "Fm-3m Pd(111) on I4/mmm In(110)", "family": "joints between two conductors", "design": {"substrate": "In", "film": "Pd", "fit": 1}, "method": "One abrupt interface between two stoichiometric slabs in vacuum, at 0 K, with the film strained to the substrate. Indices are on the axes of each space group's standard setting. Each crystal was relaxed beforehand in r²SCAN+rVV10 in VASP. The learned potential PET-MAD ranked its faces and endings, and with D3 chose the arrangement, and but for magnetic metals and some other magnets set the film's thinning and inner displacements and each slab's far face, which DFT holds as they are. r²SCAN+rVV10 in our DFT code (PAW, 480 eV, dipole correction) relaxed up to 6 Å on each side of the interface, and the same atoms of each slab alone, for up to three pairs of endings. The values are those of the pair with the highest work of separation less the cost of its two cuts, which is the potential's less what the bare slabs gain in DFT.", "check_against_measurements": {"summary": "The works were compared with published values for 30 pairs. The 6 pairs of solid elements, whose values rest on estimated surface energies, were 0.27 J/m² off (root mean square), but the 24 of a metal on a carbide, nitride or boride, mostly measured as liquid drops and then raised by 28% (the median by which the solid metals' calculated surface energies exceed their liquids' measured surface tensions), were 1.3 J/m² too high on average, and their differences hardly beat predicting none (1.15 against 1.26 J/m²). The work functions of 41 faces, nearly all of elements, were 0.31 eV off, and 0.11 eV too low on average. Works between other compounds, and the distance, are unchecked. About a fifth of the library was added after this comparison: most of its magnets, ordered alloys and semimetals, every crystal of over 24 atoms, and those with Pr, Nd or a noble gas.", "properties": {"work of separation": {"bar": "missed, with an error in a change of 1.18 J/m², against a bar of 0.45 and 1.44 for predicting no change", "least_change_taken_as_resolved": "1.45 J/m²"}, "contact potential": {"bar": "missed, with an error in a change of 0.41 eV, against a bar of 0.30 and 0.82 for predicting no change", "least_change_taken_as_resolved": "0.45 eV"}}}, "warnings": ["Nothing tests how far the two crystals would react in time, or whether this interface could be grown. Other faces, endings or oxygen contents can give very different values."], "caution": "Some of these results are doubtful; see the notes after them.", "substrate": {"formula": "In", "space_group": "I4/mmm", "face": "(110)", "cells_in_the_ending": 1, "outer_planes_before_relaxing": "In, In at 2.3 Å", "bare_work_function_eV": 4.14}, "film": {"formula": "Pd", "space_group": "Fm-3m", "face": "(111)", "cells_in_the_ending": 1, "outer_planes_before_relaxing": "Pd, Pd at 2.3 Å", "note": "The lattice lengths are the unstrained crystal's, and the bare levels the strained film's.", "bare_work_function_eV": 5.32}, "fit": "5 cells of Pd(111) on 3 of In(110), with [1-21] along [001], in 33.1 Å² and 45 atoms; the film is strained by +1.8% and −1.1% in the plane and −0.1% along its normal", "values": {"work_of_separation_J_per_m2": 3.15, "shortest_distance_across_A": 2.58, "contact_potential_eV": 1.18}, "standard_errors": {}, "definitions": {"work_of_separation_J_per_m2": "The energy to part the interface into two relaxed slabs, with the film still strained.", "shortest_distance_across_A": "The shortest distance between an atom of the substrate and one of the film.", "contact_potential_eV": "The film's work function less the substrate's, on the bare faces that join."}, "search": ["the learned potential PET-MAD, with D3's dispersion, relaxed 32 placings, and has a work of separation of 3.18 J/m² for this one"], "other_endings": [], "bonding": "shortest distance across 2.58 Å (Pd–In, the film's atom first); contacts within 1.17 times their covalent radii and 0.7 Å of both atoms' shortest: Pd–In 27.2 per nm² at 2.58–2.95 Å", "structure": {"cell_A": [[-3.354, 3.322, 0.0], [-3.26, -6.645, 0.0], [0.0, 0.0, 35.84]], "symbols": "In In In In In In In In In In In In In In In Pd Pd Pd Pd Pd Pd Pd Pd Pd Pd Pd Pd Pd Pd Pd Pd Pd Pd Pd Pd Pd Pd Pd Pd Pd Pd Pd Pd Pd Pd", "substrate_atoms": 15, "positions_from_the_learned_potential_A": [[-3.29, -3.32, 6.65], [-1.64, -1.67, 8.98], [-3.29, -3.32, 11.32], [-1.63, -1.62, 13.59], [-3.3, -3.13, 15.82], [-3.32, -0.0, 6.65], [-1.68, 1.66, 8.98], [-3.32, 0.0, 11.32], [-4.86, -5.05, 13.7], [-3.49, 0.07, 15.83], [-3.35, 3.32, 6.65], [-4.97, -1.67, 8.98], [-6.61, -3.32, 11.32], [-4.98, -1.67, 13.59], [-6.48, -3.4, 15.87], [-1.72, -2.12, 29.19], [-1.29, -0.58, 26.95], [-4.11, -5.68, 24.73], [-1.67, -2.17, 22.5], [-1.22, -0.65, 20.27], [-3.42, 1.56, 18.01], [-3.7, -4.11, 29.19], [-3.26, -2.57, 26.95], [-2.83, -1.03, 24.73], [-3.65, -4.16, 22.51], [-3.18, -2.65, 20.26], [-1.99, -3.82, 17.98], [-4.39, -1.45, 29.19], [-3.95, 0.09, 26.95], [-3.51, 1.63, 24.73], [-4.34, -1.5, 22.5], [-3.87, 0.0, 20.26], [-2.68, -1.18, 17.98], [-2.41, 0.54, 29.19], [-5.24, -4.57, 26.95], [-4.8, -3.02, 24.73], [-2.37, 0.49, 22.51], [-5.17, -4.63, 20.3], [-4.06, -5.72, 18.06], [-6.36, -3.45, 29.19], [-2.57, -5.23, 26.95], [-2.14, -3.69, 24.73], [-6.32, -3.49, 22.52], [-5.85, -1.97, 20.28], [-4.74, -3.11, 18.01]], "relaxed_positions_A": [[-3.29, -3.32, 6.65], [-1.64, -1.67, 8.98], [-3.29, -3.32, 11.32], [-1.63, -1.61, 13.66], [-3.31, -3.11, 15.94], [-3.32, -0.0, 6.65], [-1.68, 1.66, 8.98], [-3.32, 0.0, 11.32], [-4.86, -5.04, 13.78], [-3.51, 0.08, 15.95], [-3.35, 3.32, 6.65], [-4.97, -1.67, 8.98], [-6.61, -3.32, 11.32], [-4.99, -1.66, 13.66], [-6.47, -3.4, 16.0], [-1.68, -2.1, 29.3], [-1.25, -0.56, 27.06], [-4.07, -5.66, 24.84], [-1.66, -2.16, 22.61], [-1.22, -0.66, 20.39], [-3.44, 1.55, 18.13], [-3.66, -4.09, 29.3], [-3.22, -2.55, 27.06], [-2.78, -1.01, 24.84], [-3.63, -4.14, 22.62], [-3.19, -2.66, 20.36], [-2.01, -3.82, 18.09], [-4.35, -1.43, 29.3], [-3.91, 0.11, 27.06], [-3.47, 1.65, 24.84], [-4.32, -1.49, 22.61], [-3.87, -0.0, 20.37], [-2.71, -1.18, 18.09], [-2.37, 0.56, 29.3], [-5.2, -4.54, 27.06], [-4.76, -3.0, 24.84], [-2.35, 0.5, 22.62], [-5.17, -4.64, 20.41], [-4.08, -5.73, 18.18], [-6.32, -3.43, 29.3], [-2.53, -5.21, 27.06], [-2.09, -3.66, 24.84], [-6.3, -3.48, 22.62], [-5.85, -1.98, 20.39], [-4.76, -3.12, 18.13]], "largest_force_eV_per_A": 0.017}, "notes_on_the_results": {"warnings": ["The calculated cell of In differs in shape from its measured one by over 5%, so the fit and the strains may not be the real crystal's."]}, "run_times": ["structure search with the learned potential PET-MAD and D3 (45 atoms): 70 s on 16 vCPUs (AMD EPYC).", "r²SCAN+rVV10 relaxation of a slab in our DFT code, 3 runs (15 to 45 atoms): 22 to 87 s each on 16 vCPUs (AMD EPYC).", "r²SCAN+rVV10 single point of a slab in our DFT code, 3 runs (15 to 45 atoms): 21 to 91 s each on 16 vCPUs (AMD EPYC)."]}